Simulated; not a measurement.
{"formula": "FePt5Sb", "space_group": "P4/mmm", "property": "Mössbauer parameters", "of": {"nucleus": "121Sb"}, "method": {"name": "r²SCAN", "program": "dft", "known_error": "In our tests its isomer shifts missed 16 measured ones by 0.5 mm/s on average, and its quadrupole couplings missed 83 measured ones of various elements, three of them Sb's, by 10% in the median."}, "notes": ["The parameters are for atoms at rest. Velocities are for the γ ray of 37.13 keV. The coupling is eQVzz, for the ground level's tabulated quadrupole moment Q of −543 mb (Stone, IAEA, INDC(NDS)-0833, 2021).", "The hyperfine field rests on the calculated magnetic order, leaves out its orbital and dipolar parts, and isn't given as a value. At Sb in Pd₂MnSb it was 15% too large (Phys. Rev. C 13, OSTI 7362589).", "The isomer shift is against InSb, from the density at the nucleus by a straight line that is fitted to the measured shifts of 16 sites. In our tests that line put InSb itself at +0.47 mm/s, and not at zero. How well it ranks similar crystals hasn't been tested.", "Spin–orbit coupling is left out, which can move the gradients at and beside Pt and Sb. In our tests it moved some heavy elements' by next to nothing, and Bi's in Bi₂Se₃ by over half.", "The gradients are those of the magnetic state, whose order, uneven filling of the orbitals or slight distortion can give a site a gradient or an asymmetry that the structure's symmetry forbids.", "The remaining notes are on the crystal's structure and ground state.", "r²SCAN can give a metal moments that are too large, or that the real one lacks, and can choose the wrong order."], "values": {"sites": {"Sb": {"isomer_shift_mm_per_s": 2.46, "quadrupole_coupling_mm_per_s": 1.92, "Vzz_1e21_V_per_m2": -4.38, "asymmetry": 0, "Vzz_axis": "along c", "contact_hyperfine_field_T": null}}}, "structure": {"cell": {"a": 3.941, "c": 7.527}, "sites": [["Fe", "1a", 0, 0, 0], ["Pt", "1c", 0.5, 0.5, 0], ["Pt", "4i", 0, 0.5, 0.2538], ["Sb", "1d", 0.5, 0.5, 0.5]], "relaxed_in": "r²SCAN", "starting_structure": "a calculated one from the Alexandria database"}, "ground_state": {"method": "r²SCAN", "program": "dft", "energy_above_hull_meV_per_atom": 0, "magnetic_order": "antiferromagnetic"}, "notes_on_the_results": {"notes": ["At Sb the calculation gives a contact hyperfine field of zero.", "By Löwdin's projections, Sb's valence shell holds 1.59 s and 3.37 p electrons, of which the p orbital along the axis of Vzz holds 1.15 electrons, and the two across it 1.11 each on average. These counts move charge from anions to cations, so they compare only between sites with like neighbours, and to about 0.03 electron. In our tests an imbalance of under 0.2 electron followed the gradient poorly. In a few test crystals an s electron was worth about −19 mm/s of shift, and a p electron +1."]}, "run_times": {"this_property": ["r²SCAN single point with electric field gradients, 2 runs (14 atoms, spin-polarised): 20 s (392 k-points) and 36 s (768 k-points) on 16 vCPUs (AMD EPYC).", "r²SCAN single point (14 atoms, 392 k-points, spin-polarised): 37 s on 16 vCPUs (AMD EPYC).", "Together these used 25 vCPU-minutes."]}}